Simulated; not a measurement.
{"formula": "CoGa2O4", "space_group": "Imma", "property": "a calculation that gave no result", "of": "relaxed structure and ground state", "method": {"name": "r²SCAN", "program": "ABINIT 10.8.3", "in_general": "The crystal is relaxed with density functional theory in ABINIT, a plane-wave PAW code, using r²SCAN, a meta-GGA functional, with spin. DFT starts from a learned potential's guess (PET-MAD or PET-OMat) where that lies near the starting structure, and from the starting structure too where the guess goes far. A few collinear magnetic orders are tried wherever a moment survives, and the relaxation keeps the starting symmetry unless such an order lowers it. All this is at 0 K, for perfectly ordered crystals, without zero-point energy, spin–orbit coupling, a Hubbard U or long-range dispersion forces. ABINIT's PAW files are the JTH set, which was made with PBE.", "caveats": ["The real crystal is a cubic spinel with somewhat over half its Co on octahedral sites, mixed with Ga, and the rest on tetrahedral ones. This is an ordered model with all of it on octahedral sites, in Imma, whose a and b axes lie at 45° to the cube's."]}, "notes": ["Its times may leave out other runs that it had begun."], "structure": {"relaxed_in": null, "starting_structure": "a calculated one from the Alexandria database", "before_relaxation": {"space_group": "Imma", "cell": {"a": 5.86, "b": 6.003, "c": 8.452}, "sites": [["Co", "4c", 0.25, 0.25, 0.25], ["Ga", "4a", 0, 0, 0], ["Ga", "4e", 0, 0.25, 0.6348], ["O", "8h", 0, 0.0065, 0.2361], ["O", "8i", 0.2352, 0.25, 0.9984]]}}, "notes_on_the_results": {"notes": ["It was stopped before it finished."]}, "run_times": {"this_calculation": ["The learned potential PET-OMat, first guess at the structure, which DFT may not use (14 atoms): 7 s on 4 vCPUs (AMD EPYC).", "ABINIT, r²SCAN single point, 14 runs: from 3.4 min (14 atoms, 5×5×5 k-mesh, light settings) to 7.2 h (28 atoms, 64 k-points, spin-polarised, light settings) on 16 vCPUs, summing to 38 h.", "The learned potential PET-OMat, finite-difference Hessian to precondition DFT's relaxation, 4 runs: from 12 s (14 atoms) to 22 s (28 atoms) on 4 vCPUs (AMD EPYC), summing to 63 s.", "ABINIT, r²SCAN relaxation, 2 runs (14 atoms, spin-polarised): 23 min (7×7×7 k-mesh, 1 step) and 36 min (5×5×5 k-mesh, 3 steps) on 16 vCPUs (AMD EPYC).", "ABINIT, r²SCAN single point, unfinished, 3 runs (28 atoms, spin-polarised): from 8.0 h (64 k-points, light settings) to 8.0 h (96 k-points) on 16 vCPUs (AMD EPYC), summing to 24 h.", "ABINIT, r²SCAN relaxation, unfinished (28 atoms, 32 k-points, spin-polarised): 8.0 h on 16 vCPUs (AMD EPYC).", "ABINIT, r²SCAN relaxation, with its SCF unconverged, 2 runs (28 atoms, 36 k-points, spin-polarised): 5.9 to 6.0 h each on 16 vCPUs (Intel Xeon).", "ABINIT, check of an input that wasn't run, unfinished: 1 s on 16 vCPUs (Intel Xeon).", "Together these used 1326 vCPU-hours."]}}